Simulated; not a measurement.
{"formula": "Ni5Ga", "space_group": "Cmmm", "property": "electric field gradients and quadrupole couplings", "method": {"name": "r²SCAN", "program": "our DFT code", "known_error": "In our tests on 74 crystals, none a known magnet or with a U, 83 quadrupole couplings lay typically 10% from the measured ones, but small ones can be far off, and in four salts with nearly degenerate d orbitals Fe's Mössbauer splittings were mostly 1.6 to 3 times too large."}, "notes": ["The gradients are for atoms at rest. Vzz is the tensor's principal value of largest size. A coupling is the size of eQVzz/h, for the isotope's tabulated quadrupole moment Q (Stone, IAEA, INDC(NDS)-0833, 2021). A site's number counts its element's sites in the structure's order.", "The gradients are those of the magnetic state, whose order, uneven filling of the orbitals or slight distortion can give a site a gradient or an asymmetry that the structure's symmetry forbids. Where it makes a site's atoms differ, the largest is given. An NQR line leaves out the hyperfine field of that order, which would split it.", "The remaining notes are on the crystal's structure and ground state.", "r²SCAN can give a metal moments that are too large, or that the real one lacks, and can choose the wrong order."], "caution": "Some of these results are doubtful; see the notes after them.", "structure": {"cell": {"a": 3.543, "b": 10.493, "c": 3.513}, "sites": [["Ni", "2a", 0, 0, 0], ["Ni", "4i", 0, 0.3307, 0], ["Ni", "4j", 0, 0.1678, 0.5], ["Ga", "2c", 0.5, 0, 0.5]], "relaxed_in": "r²SCAN", "starting_structure": "a calculated one from the Alexandria database"}, "values": {"sites": {"Ni1": {"Vzz_1e21_V_per_m2": 0.88, "asymmetry": 0.19, "isotope": "61Ni", "quadrupole_coupling_size_MHz": 3.44, "highest_NQR_line_MHz": 1.73}, "Ni2": {"Vzz_1e21_V_per_m2": -0.17, "asymmetry": 0.01, "isotope": "61Ni", "quadrupole_coupling_size_MHz": 0.673, "highest_NQR_line_MHz": 0.336}, "Ni3": {"Vzz_1e21_V_per_m2": -0.26, "asymmetry": 0.41, "isotope": "61Ni", "quadrupole_coupling_size_MHz": 1.03, "highest_NQR_line_MHz": 0.53}, "Ga": {"Vzz_1e21_V_per_m2": -0.36, "asymmetry": 0.73, "Vzz_axis": "along b", "isotope": "69Ga", "quadrupole_coupling_size_MHz": 1.49, "highest_NQR_line_MHz": 0.809}}}, "ground_state": {"method": "r²SCAN", "program": "our DFT code", "energy_above_hull_meV_per_atom": 17, "magnetic_order": "ferromagnetic"}, "notes_on_the_results": {"notes": ["By Löwdin's projections, Ga's p orbital along the axis of Vzz holds 0.95 electrons, and the two across it 0.89 each on average. These counts move charge from anions to cations, so they compare only between sites with like neighbours, and to about 0.03 electron. In our tests an imbalance of under 0.2 electron followed the gradient poorly.", "The gradient at Ni1, Ni2 and Ni3 is less sure than the known error says. In our repeats of gradients over 0.3 × 10²¹ V/m² that passed our other checks, our DFT code's and VASP's sizes differed by over a quarter at 17 of 48 sites of Ni and 12 of 44 of Ir, against 4% of all others.", "At Ni1, Ni2 and Ni3, a coarser mesh of k-points may change the gradient by up to a quarter, or by 0.04 × 10²¹ V/m² where it is small."]}, "run_times": {"this_property": ["Our DFT code, r²SCAN single point with electric field gradients, 2 runs (6 atoms, spin-polarised): 62 s (2,808 k-points) and 1.8 min (6,144 k-points) on 16 vCPUs (AMD EPYC).", "Our DFT code, r²SCAN single point (6 atoms, 1,344 k-points, spin-polarised): 97 s on 4 vCPUs (AMD EPYC).", "Together these used 52 vCPU-minutes."]}}